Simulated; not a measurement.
{"formula": "Na5MnO4", "space_group": "Pmn2_1", "property": "electronic permittivity and Born charges", "method": {"name": "HSE06 perturbation theory, with the ions held, on the structure from r²SCAN+U (U = 1.7 eV on Mn), in its magnetic order", "program": "dft", "known_error": "In our tests of HSE06 on 15 magnetic insulators, beside four in which it gave no value or didn't finish, the electronic permittivity was typically 6% from the measured one, and no crystal's mean error was much over 10%, except in two compounds of Eu, whose values were 20 and 51% too high."}, "notes": ["The indices and the reflectance, at normal incidence, hold well below the gap and above the vibrations, and the polarisability is by Clausius and Mossotti's relation. A single permittivity is a mean over directions, and the single index and the reflectance follow from the mean electronic permittivity. The principal indices are listed lowest first, and the birefringence is their spread.", "Tensors have x along a and y in the plane of a and b, and a Born tensor is that of the atom at its site's listed position, with a row for each direction of the field. An element's sites are numbered in the structure's order.", "The structure's stability wasn't tested in HSE06.", "The remaining notes are on the crystal's structure and ground state.", "In our tests on oxides, the gap in r²SCAN with a U missed measured ones by 0.5 eV on average, and was about as often too wide as too narrow.", "r²SCAN+U can choose the wrong magnetic order, or give one to a crystal that really has none."], "structure": {"cell": {"a": 7.74, "b": 5.981, "c": 5.775}, "sites": [["Na", "2a", 0, 0.1779, 0], ["Na", "4b", 0.1781, 0.5715, 0.3024], ["Na", "4b", 0.1988, 0.1063, 0.4922], ["Mn", "2a", 0, 0.6728, 0.7441], ["O", "2a", 0, 0.3744, 0.6226], ["O", "2a", 0, 0.7865, 0.0504], ["O", "4b", 0.2253, 0.7567, 0.6446]], "relaxed_in": "r²SCAN+U (U = 1.7 eV on Mn)", "starting_structure": "a calculated one from the Materials Project"}, "values": {"electronic_permittivity": 2.91, "refractive_index": 1.71, "principal_refractive_indices": [1.677, 1.695, 1.745], "birefringence": 0.068, "reflectance_below_the_gap": 0.068, "electronic_polarisability_Å3_per_formula_unit": 12.4, "electronic_permittivity_tensor": [[3.05, 0, 0], [0, 2.81, 0], [0, 0, 2.87]], "born_charges_e": [{"site": "Na1", "mean": 1.09, "tensor": [[1.16, 0, 0], [0, 1.18, -0.05], [0, 0.05, 0.93]]}, {"site": "Na2", "mean": 0.96, "tensor": [[1.01, -0.13, -0.16], [-0.1, 0.77, 0.01], [-0.03, -0.08, 1.09]]}, {"site": "Na3", "mean": 1.03, "tensor": [[0.98, 0.13, -0.11], [0.02, 1.14, 0.02], [-0.12, -0.02, 0.96]]}, {"site": "Mn", "mean": 2.37, "tensor": [[2.88, 0, 0], [0, 2.0, 0.7], [0, 0.73, 2.23]]}, {"site": "O1", "mean": -1.86, "tensor": [[-1.46, 0, 0], [0, -2.51, -0.41], [0, -0.49, -1.6]]}, {"site": "O2", "mean": -1.88, "tensor": [[-1.42, 0, 0], [0, -1.57, -0.48], [0, -0.42, -2.66]]}, {"site": "O3", "mean": -1.85, "tensor": [[-2.58, -0.37, 0.46], [-0.28, -1.46, 0.13], [0.42, 0.16, -1.5]]}]}, "ground_state": {"method": "r²SCAN+U", "program": "dft", "energy_above_hull_meV_per_atom": 21, "magnetic_order": "antiferromagnetic"}, "run_times": {"this_property": ["HSE06 single point (40 atoms, 12 k-points, spin-polarised): 12 min on 16 vCPUs (Intel Xeon).", "HSE06 DFPT permittivity and Born charges with their ground state (40 atoms, 12 k-points, further k-points of its own for the field's response, spin-polarised): 16 min on 32 vCPUs (Intel Xeon).", "Together these used 12 vCPU-hours."]}}